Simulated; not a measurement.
{"formula": "Ta2Ge", "space_group": "I4/mcm", "property": "plasma frequency and Fermi velocity", "method": {"name": "r²SCAN", "program": "The DFT code and BoltzTraP2 26.3.1", "known_error": "In our tests on 28 metals, its plasma frequencies missed the measured ones by 13% in the median and were mostly too high, most of all in the magnets Fe and FeSn, at 1.7 and 2.6 times the measured."}, "notes": ["BoltzTraP2 interpolated the bands from 1188 irreducible k-points. The sums over the Fermi surface are at 300 K, without spin–orbit coupling. The plasma frequency is Drude's, unscreened. All electrons are taken to have one mean free path λ, which isn't calculated. Correlations that make electrons heavier are left out."], "structure": {"cell": {"a": 6.194, "c": 5.234}, "sites": [["Ta", "8h", 0.1604, 0.6604, 0], ["Ge", "4a", 0, 0, 0.25]], "relaxed_in": "r²SCAN", "starting_structure": "a calculated one from the Alexandria database"}, "values": {"plasma_frequency_eV": 3.73, "rms_fermi_velocity_1e5_m_per_s": 3.9, "resistivity_times_mean_free_path_1e-16_ohm_m2": 14.8, "lowest_plasma_frequency_eV": 3.35, "highest_plasma_frequency_eV": 4.39, "resistivity_times_mean_free_path_along_best_axis_1e-16_ohm_m2": 10.5, "resistivity_times_mean_free_path_along_worst_axis_1e-16_ohm_m2": 18.7}, "ground_state": {"method": "r²SCAN", "program": "dft", "energy_above_hull_meV_per_atom": 59, "magnetic_order": "none"}, "notes_on_the_results": {"notes": ["The plasma frequency is 3.35 eV in the ab plane and 4.39 along c, with a root mean square of 3.73. On their own k-mesh, these sums have 0.58 states per eV and atom at the Fermi level.", "The resistivity times λ is 18.7 × 10⁻¹⁶ Ω m² in the ab plane and 10.5 along c, with a harmonic mean of 14.8.", "The remaining notes are on the crystal's structure and ground state.", "Another structure of this formula, one from OQMD in space group Pnma, lies 53 meV per atom below the crystal."]}, "run_times": {"this_property": ["r²SCAN single point with band energies, 5 runs (6 atoms, 8×8×8 k-mesh): from 9 s (bands at 75 k-points) to 24 s (bands at 320 k-points) on 4 vCPUs (AMD EPYC), summing to 80 s.", "r²SCAN single point with band energies, 2 runs (6 atoms, 8×8×8 k-mesh): 7 s (bands at 480 k-points) and 13 s (bands at 1,188 k-points) on 16 vCPUs (AMD EPYC).", "BoltzTraP2, band interpolation and Boltzmann transport, 4 runs (6 atoms, 6 bands): from 8 s (75 irreducible k-points) to 15 s (1,188 irreducible k-points) on 4 vCPUs (AMD EPYC), summing to 43 s.", "Together these used 14 vCPU-minutes."]}}